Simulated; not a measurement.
{"formula": "ZnSiN2", "space_group": "Pna2_1", "property": "relaxed structure and ground state", "method": {"name": "HSEsol", "program": "dft", "in_general": "The crystal is relaxed with density functional theory in a plane-wave PAW code, using HSEsol, a hybrid of PBEsol with a quarter of exact exchange at short range, with spin. DFT starts from a learned potential's guess (PET-MAD or PET-OMat) where that lies near the starting structure, and from the starting structure too where the guess goes far. A few collinear magnetic orders are tried wherever a moment survives, and the relaxation keeps the starting symmetry unless such an order lowers it. All this is at 0 K, for perfectly ordered crystals, without zero-point energy, spin–orbit coupling, a Hubbard U or long-range dispersion forces. Here r²SCAN relaxes each crystal first and searches its magnetic orders. HSEsol then relaxes it again on a coarser k-mesh, and its energy is corrected to the usual mesh by the change that r²SCAN shows between the two. In HSE06, where we tested it, that leaves an error of about 2 meV per atom in an insulator, and up to 20 in a metal. Where both functionals give a crystal no moments and a gap of over 0.15 eV, and r²SCAN shows that the coarser mesh displaces its structure, that is corrected in the same way.", "caveats": ["HSEsol keeps HSE06's screening length, which HSE06's authors chose partly by its agreement with 13 solids' measured band gaps, and this crystal may have been among them."]}, "values": {"volume_Å3_per_atom": 10.1, "density_g_per_cm3": 4.99, "formation_energy_eV_per_atom": -0.988, "band_gap_eV": 4.96, "least_direct_gap_eV": 5.26, "magnetic_order": "none"}, "structure": {"cell": {"a": 5.208, "b": 6.217, "c": 4.989}, "sites": [["Zn", "4a", 0.0839, 0.1243, 0], ["Si", "4a", 0.073, 0.6252, 0.0012], ["N", "4a", 0.0559, 0.5994, 0.348], ["N", "4a", 0.1071, 0.1513, 0.4053]], "relaxed_in": "HSEsol", "starting_structure": "a calculated one from the Materials Project", "before_relaxation": {"space_group": "Pna2_1", "cell": {"a": 5.239, "b": 6.252, "c": 5.025}, "sites": [["Zn", "4a", 0.0835, 0.1244, 0], ["Si", "4a", 0.0727, 0.6251, 0.0006], ["N", "4a", 0.0557, 0.5985, 0.3462], ["N", "4a", 0.108, 0.1522, 0.4054]]}}, "notes_on_the_results": {"notes": ["Relaxed ZnSiN₂: space group Pna2_1, 16 atoms in the primitive cell, 10.10 Å³ per atom, 4.99 g/cm³", "Neighbours: Zn has 4 N (1 at 2.01, 2 at 2.03 and 1 at 2.04 Å) [ZnN₄ tetrahedron, angles 105 to 117°]. Si has 4 N (1 at 1.73 and 3 at 1.74 Å) [SiN₄ tetrahedron]. N1 has 2 Si at 1.73 and 1.74 Å (122° apart) and 2 Zn at 2.01 and 2.03 Å. N2 has 2 Si at 1.74 Å (121° apart) and 2 Zn at 2.03 and 2.04 Å. The shortest Zn–Si distance is 2.98 Å, Si–Si 3.03 Å and Zn–Zn 3.04 Å.", "Formation energy: −0.988 eV per atom, from hcp Zn (space group P6_3/mmc), Si (space group Fd-3m) and N₂ molecules.", "Magnetism: no moments.", "r²SCAN had relaxed the crystal to 10.28 Å³ per atom.", "Band gap (HSEsol): 4.96 eV, indirect, from the zone-boundary point k = (0, 0.5, 0.5) to Γ. The least direct gap is 5.26 eV, at Γ. On this structure r²SCAN's gap is 4.01 eV, and its least direct gap is 4.29 eV. Here k is in the reciprocal axes of the conventional cell."]}, "run_times": {"this_calculation": ["r²SCAN single point, 4 runs (16 atoms): from 7 s (3×3×3 k-mesh) to 28 s (240 k-points) on 4 vCPUs, summing to 65 s.", "r²SCAN relaxation (16 atoms, 72 k-points, 4 steps): 12 s on 4 vCPUs (Intel Xeon 6975P-C).", "HSEsol relaxation (16 atoms, 3×3×3 k-mesh, 4 steps): 3.7 min on 16 vCPUs (Intel Xeon).", "r²SCAN single point with band energies (16 atoms, 72 k-points, bands at 92 k-points): 6 s on 16 vCPUs (AMD EPYC).", "r²SCAN single point with band energies, 2 runs (16 atoms, 72 k-points): 11 s (bands at 22 k-points) and 12 s (bands at 21 k-points) on 4 vCPUs (AMD EPYC).", "HSEsol single point with band energies (16 atoms, 36 k-points, bands at 2 k-points): 31 s on 16 vCPUs (Intel Xeon).", "Together these used 76 vCPU-minutes."]}}